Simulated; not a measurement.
{"formula": "SrPdGa", "space_group": "P-6m2", "property": "electric field gradients and quadrupole couplings", "method": {"name": "r²SCAN", "program": "our DFT code", "known_error": "In our tests on 74 crystals, 83 quadrupole couplings of various elements lay typically 10% from the measured ones, and within 25% four times in five, though small ones can be far off."}, "notes": ["The gradients are for atoms at rest. Vzz is the tensor's principal value of largest size. A coupling is the size of eQVzz/h, for the isotope's tabulated quadrupole moment Q (Stone, IAEA, INDC(NDS)-0833, 2021).", "The gradient at Pd is what is left of large parts that cancel. In our repeats of gradients over 0.3 × 10²¹ V/m² that passed our other checks, our DFT code's and VASP's sizes differed by over a quarter at 3 of 36 sites of Pd and 12 of 55 of Pt."], "caution": "Some of these results are doubtful; see the notes after them.", "structure": {"cell": {"a": 4.345, "c": 4.515}, "sites": [["Sr", "1a", 0, 0, 0], ["Pd", "1d", "1/3", "2/3", 0.5], ["Ga", "1f", "2/3", "1/3", 0.5]], "relaxed_in": "r²SCAN", "starting_structure": "a calculated one from the Alexandria database"}, "values": {"sites": {"Sr": {"Vzz_1e21_V_per_m2": -3.79, "asymmetry": 0.0, "isotope": "87Sr", "quadrupole_coupling_size_MHz": 28.0, "highest_NQR_line_MHz": 4.66}, "Pd": {"Vzz_1e21_V_per_m2": 5.37, "asymmetry": 0.0, "isotope": "105Pd", "quadrupole_coupling_size_MHz": 85.8, "highest_NQR_line_MHz": 25.7}, "Ga": {"Vzz_1e21_V_per_m2": 8.96, "asymmetry": 0.0, "Vzz_axis": "along c", "isotope": "69Ga", "quadrupole_coupling_size_MHz": 37.1, "highest_NQR_line_MHz": 18.5}}}, "ground_state": {"method": "r²SCAN", "program": "our DFT code", "energy_above_hull_meV_per_atom": 39, "magnetic_order": "none"}, "notes_on_the_results": {"notes": ["By Löwdin's projections, Ga's p orbital along the axis of Vzz holds 0.69 electrons, and the two across it 0.76 each on average. These counts move charge from anions to cations, so they compare only between sites with like neighbours, and to about 0.03 electron. In our tests an imbalance of under 0.2 electron followed the gradient poorly.", "At Sr and Pd, a coarser mesh of k-points may change the gradient by up to a quarter, or by 0.04 × 10²¹ V/m² where it is small.", "The remaining notes are on the crystal's structure and ground state.", "The crystal lies 39 meV per atom above another structure of this formula, one built by analogy with a form of LaNiGa, in space group P2_1/c."]}, "run_times": {"this_property": ["Our DFT code, r²SCAN single point with electric field gradients (3 atoms, 16,900 k-points): 30 s on 16 vCPUs (Intel Xeon).", "Our DFT code, r²SCAN single point with electric field gradients (3 atoms, 6,498 k-points): 45 s on 4 vCPUs (Intel Xeon).", "Our DFT code, r²SCAN single point (3 atoms, 15×15×15 k-mesh): 34 s on 4 vCPUs (Intel Xeon).", "Together these used 13 vCPU-minutes."]}}